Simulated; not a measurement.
{"formula": "BaPb2Se3", "space_group": "Immm", "property": "effective masses", "method": {"name": "r²SCAN+rVV10 without spin–orbit coupling or phonons, as the bare bands' conductivity masses, averaged over each edge's carriers at 300 K", "program": "The DFT code and BoltzTraP2 26.3.1", "known_error": "Without spin–orbit coupling, masses in compounds of Tl, Pb, Bi, Po or At can be far off, and in our tests on two lead chalcogenides were about four times the measured ones or more."}, "notes": ["A carrier's mass is the harmonic mean over directions.", "The distance to the next band is the least at one k-point, among the states within 0.1 eV of the edge.", "Spin–orbit coupling on its heavy atoms can change the masses markedly.", "Coordinates of k are in the reciprocal axes of the conventional cell.", "The remaining notes are on the crystal's structure and ground state.", "Without spin–orbit coupling, the gap in r²SCAN+rVV10 of a compound of Pb, Bi or Po can be far wider than the real one, as it is in PbTe and Bi₂Te₃.", "With spin–orbit coupling a gap in r²SCAN+rVV10 is usually too narrow, so it needn't be nearer the real one than the gap without."], "values": {"electron_mass_mₑ": 0.24, "electron_masses_by_direction_mₑ": {"along b": 0.1, "along a": 0.69, "along c": 1.1}, "electron_density_of_states_mass_mₑ": 0.81, "effective_density_of_conduction_states_at_300_K_per_cm3": 1.8e+19, "conduction_bottom_at": "zone-boundary point k = (0.5, 0.5, 0)", "distance_to_the_next_conduction_band_eV": 0.06, "hole_mass_mₑ": 0.38, "hole_masses_by_direction_mₑ": {"along b": 0.24, "along a": 0.53, "along c": 0.56}, "hole_density_of_states_mass_mₑ": 0.75, "effective_density_of_valence_states_at_300_K_per_cm3": 1.6e+19, "valence_top_at": "near k = (0, 0.57, 0)", "distance_to_the_next_valence_band_eV": 0.36}, "structure": {"cell": {"a": 4.444, "b": 6.312, "c": 13.39}, "sites": [["Ba", "2a", 0, 0, 0], ["Pb", "4i", 0, 0, 0.3337], ["Se", "2d", 0.5, 0, 0.5], ["Se", "4j", 0.5, 0, 0.1764]], "relaxed_in": "r²SCAN+rVV10", "starting_structure": "a calculated one from the Alexandria database"}, "ground_state": {"method": "r²SCAN+rVV10", "program": "dft", "energy_above_hull_meV_per_atom": 17, "magnetic_order": "none"}, "run_times": {"this_property": ["r²SCAN+rVV10 single point with band energies (6 atoms, 48 k-points, bands at 65 k-points): 12 s on 4 vCPUs (AMD EPYC).", "r²SCAN+rVV10 single point with band energies, 5 runs (6 atoms, 48 k-points): from 5 s to 13 s (both of those: bands at 320 k-points) on 16 vCPUs, summing to 48 s.", "BoltzTraP2, band interpolation and Boltzmann transport (6 atoms, 4 bands, 811 irreducible k-points): 30 s on 4 vCPUs (AMD EPYC).", "Together these used 16 vCPU-minutes."]}}